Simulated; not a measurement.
{"formula": "Rb3GdBr6", "space_group": "C2", "property": "band gap", "method": {"name": "HSE06, without phonons or spin–orbit coupling", "program": "dft", "known_error": "In our tests on ten ionic halides to which it gave 4 to 6 eV, HSE06 was 1.1 to 2.6 eV narrower than the measured band gap."}, "notes": ["The least direct gap is taken within one spin.", "HSE06 with spin–orbit coupling isn't set up here for magnets.", "Coordinates of k are in the reciprocal axes of the conventional cell.", "The remaining notes are on the crystal's structure and ground state.", "r²SCAN+rVV10 can choose the wrong magnetic order, or give one to a crystal that really has none."], "caution": "The crystal's structure or ground state is in some doubt; see the notes after the results.", "structure": {"cell": {"a": 8.381, "b": 13.874, "c": 7.948, "beta": 110.99}, "sites": [["Rb", "2a", 0, 0, 0], ["Rb", "2a", 0, 0.3196, 0], ["Rb", "2b", 0, 0.8457, 0.5], ["Gd", "2a", 0, 0.6556, 0], ["Br", "4c", 0.1944, 0.6588, 0.7731], ["Br", "4c", 0.2142, 0.8013, 0.2166], ["Br", "4c", 0.2212, 0.5128, 0.2204]], "relaxed_in": "r²SCAN+rVV10", "starting_structure": "a calculated one, made by putting other elements into a structure from the Materials Project or the Crystallography Open Database and relaxing it with the learned potential PET-OMat"}, "values": {"band_gap_eV": 5.6, "gap_type": "indirect, but nearly direct", "valence_top_at": "zone-boundary point k = (0.5, 0.5, −0.5)", "conduction_bottom_at": "zone-boundary point k = (0, 1, 0)", "least_direct_gap_eV": 5.62, "least_direct_gap_at": "zone-boundary point k = (0, 1, 0)", "band_gap_with_spin_orbit_eV": null}, "ground_state": {"method": "r²SCAN+rVV10", "program": "dft", "energy_above_hull_meV_per_atom": 70, "band_gap_eV": 3.72, "magnetic_order": "ferromagnetic", "kind_of_order_is_decided_in_this_method": false}, "notes_on_the_results": {"notes": ["Both edges belong to the majority spin.", "The remaining notes are on the crystal's structure and ground state.", "The magnetic order is undecided, since the lowest states are too close to rank with confidence. The spins lie 7.9 Å or more apart and hardly couple, so they would be paramagnetic at all but the lowest temperatures."]}, "run_times": {"this_property": ["HSE06 single point with band energies (10 atoms, 18 k-points, bands at 4 k-points, spin-polarised): 35 s on 16 vCPUs (AMD EPYC)."]}}